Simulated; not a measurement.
{"material": "amorphous SiO₂/largely crystalline HfO₂ with an oxide layer of 50% Be and 50% Y", "family": "dipole layers between amorphous silica and largely crystalline hafnia", "design": {"dopant": "Be", "codopant": "Y", "share": 50}, "added_cations_1e14_per_cm2": {"Be": 3.63, "Y": 3.63}, "method": "Learned potentials made this structure. NEP89 quenched the two films, and PET-MAD relaxed them, and then, with every mass set to 25 u, melted the middle of the stack at 5000 K, held it at 3200 K for 4.5 ps, cooled it to 1400 K in 9 ps and then to 100 K, and relaxed it. r²SCAN at 500 eV (PAW, Γ point, dipole correction) then relaxed it for up to 12 steps, towards 0.12 eV/Å. Atoms tagged 0 stayed where the potentials put them, and those tagged 2 moved as one body. The undoped stacks' and crystalline oxides' values were calculated beforehand in the DFT code, with the same PAW files. A threshold shift is the vacuum step of a blank, which is the same stack with a layer of HfO₂, less this stack's.", "check_against_measurements": "This method missed its check: for six elements, differences between mean shifts were 0.32 V off, where 0.25 was allowed and predicting no change gives 0.44. That supports a large change's direction, and not its size. The other quantities are unchecked. No measured shift was compared for Be. Measured with Y alone, in other stacks: −0.14 V for 0.1 nm of its oxide, and −0.22 V for 0.7 nm (Zheng et al., IEEE Transactions on Electron Devices, 2022).", "limits": "There is no silicon channel, gate metal or fixed charge, and the layer was put at the interface by hand. The potentials have no explicit long-range electrostatics. PET-MAD's energies favour large dipoles more than r²SCAN's do, so it probably exaggerates differences between layers. The slab's free faces can set its gap. The melt's height is fixed by an assumed volume for each oxide, which the added thickness mostly repeats.", "note": "This is one small glass. Its step scatters from glass to glass by 0.6 to 1.2 V, depending on the layer, so only the mean of many is a prediction. A state's shares are as the DFT code divides it among the atoms, and another division would give other shares.", "zero_of_the_shifts": "The blank only adds HfO₂ to HfO₂, which should shift nothing, yet its vacuum step lies 0.26 ± 0.05 V from that of the stack with no layer, for an unknown cause. So the zero of these shifts is unsure by about that much, and those from the blank were mostly more negative than the measured ones. This layer's mean shift is negative from the blank and positive from the stack with no layer, so the calculation doesn't show which way it moves a threshold.", "threshold_shift_of_all_cells_V": {"mean": -0.148, "standard_error": 0.07, "cells": 128, "mean_from_the_stack_with_no_layer": 0.117}, "r2SCAN": {"vacuum_step_hafnia_less_silica_eV": -1.577, "slab_gap_eV": 4.114, "highest_filled_state_shares": {"O": 0.95, "Si": 0.02, "Hf": 0.0, "Y": 0.0, "Be": 0.03}, "lowest_empty_state_shares": {"O": 0.39, "Si": 0.0, "Hf": 0.6, "Y": 0.0, "Be": 0.0}, "threshold_shift_V": 0.56, "largest_force_left_eV_per_angstrom": 0.117, "dopants": {"Be": {"effective_coordination_number": 3.17, "oxygen_bond_angstrom": 1.562, "share_of_its_oxygens_on_Si": 0.67, "share_of_its_oxygens_on_Hf": 0.25}, "Y": {"effective_coordination_number": 4.88, "oxygen_bond_angstrom": 2.265, "share_of_its_oxygens_on_Si": 0.47, "share_of_its_oxygens_on_Hf": 0.53}}, "Si_O_Si_bridges": 40, "oxygens_on_one_Si": 16, "O_O_bonds": 0}, "structure_from_the_learned_potentials": {"cell_angstrom": [10.5, 10.5, 28.0], "elements": "O Si O O O Si Si Si Si O O Si O O O O Si O O O O O O Si O Si O O O O O Si O O O O Si O O Si O O Si O Si Si O O O Si Si Si Si O Si Si O Si O O O Si Si O O O O O O O O O O Hf O O O Hf Hf Hf O O O Hf O O O O Hf Hf Hf Hf O Hf Hf O O O O O Hf Hf O O O Hf Hf Hf O O O O O O O Hf O O O O O O O Hf O O Hf Hf Hf O O Hf O O O O Hf O O O O O O Hf O O Y O O Be O Y Y O O Y O O Be Be Be O", "tags": "100111011111110000011000110101110111101010111000010100011101000001110001222211122121211111112122112221212221222211121112211212122111221122112212111111111111111111", "positions_angstrom": [[5.818, 0.484, 10.698], [4.524, 10.298, 5.727], [1.972, 4.996, 6.273], [3.442, 0.158, 9.701], [1.966, 3.985, 10.567], [1.136, 1.476, 14.605], [3.104, 3.962, 6.844], [0.443, 7.106, 14.16], [6.038, 9.346, 10.782], [1.03, 8.34, 10.269], [0.667, 5.684, 13.539], [1.248, 9.057, 11.722], [4.226, 2.623, 9.801], [7.315, 3.325, 10.443], [4.598, 0.019, 7.365], [3.506, 0.895, 5.064], [0.924, 6.164, 6.739], [7.426, 4.479, 6.12], [9.435, 8.549, 8.437], [8.704, 4.391, 12.407], [8.289, 10.396, 12.42], [1.912, 10.171, 6.669], [0.801, 6.593, 8.308], [9.848, 1.529, 6.072], [0.428, 8.378, 13.027], [7.993, 7.098, 10.836], [3.828, 8.836, 5.503], [9.445, 2.132, 11.521], [4.62, 3.964, 6.176], [1.719, 2.439, 13.39], [3.958, 6.71, 12.687], [10.48, 7.595, 9.29], [3.237, 8.404, 8.022], [3.784, 1.488, 12.07], [7.863, 6.916, 12.451], [3.614, 4.102, 12.958], [4.33, 1.224, 10.573], [7.57, 10.186, 7.321], [7.141, 2.239, 12.898], [2.565, 8.672, 6.547], [0.384, 10.45, 11.573], [9.697, 3.078, 6.478], [8.041, 3.0, 11.853], [7.476, 8.604, 10.533], [4.575, 5.293, 12.31], [2.15, 1.126, 5.947], [9.974, 0.565, 7.385], [9.91, 5.659, 6.355], [6.497, 2.114, 6.708], [3.427, 4.07, 9.859], [7.138, 0.727, 6.137], [9.357, 0.468, 11.305], [8.919, 4.444, 6.826], [8.658, 4.427, 8.445], [4.135, 9.626, 8.65], [7.295, 4.507, 9.348], [5.235, 8.8, 9.484], [3.444, 2.542, 13.256], [6.092, 4.233, 8.323], [2.786, 9.088, 12.108], [2.488, 2.455, 6.843], [8.942, 10.105, 8.203], [6.124, 3.7, 6.779], [1.508, 7.546, 6.065], [8.492, 1.073, 5.292], [7.139, 5.953, 10.067], [8.912, 0.236, 9.736], [9.518, 6.815, 10.35], [3.309, 4.565, 8.309], [6.03, 0.002, 5.191], [0.724, 1.404, 5.214], [4.409, 5.06, 10.69], [3.626, 2.686, 21.118], [5.376, 3.803, 21.399], [0.13, 5.213, 20.917], [5.37, 5.174, 22.868], [3.736, 4.096, 17.289], [7.11, 0.28, 18.769], [7.13, 5.531, 18.787], [7.129, 1.22, 22.509], [7.127, 10.463, 20.927], [5.298, 8.369, 15.308], [1.875, 10.423, 22.881], [5.427, 2.857, 17.626], [7.124, 7.937, 21.11], [5.291, 9.319, 19.25], [3.546, 9.411, 17.189], [3.805, 1.533, 17.213], [1.916, 7.945, 17.413], [3.673, 0.166, 18.796], [0.112, 5.499, 18.842], [2.066, 2.958, 17.554], [3.615, 5.214, 20.918], [10.454, 9.544, 15.045], [8.88, 3.801, 21.402], [8.873, 5.176, 22.869], [1.895, 6.587, 18.992], [5.383, 4.063, 19.276], [8.882, 10.424, 22.879], [5.377, 10.424, 22.882], [5.374, 9.054, 21.409], [3.658, 5.51, 18.799], [3.623, 10.462, 20.925], [9.489, 7.599, 14.855], [0.129, 2.686, 21.12], [3.62, 6.465, 22.503], [1.877, 3.804, 21.406], [0.169, 0.083, 18.846], [0.128, 10.464, 20.921], [0.123, 7.938, 21.113], [5.38, 2.366, 22.928], [1.869, 7.617, 22.932], [8.839, 4.092, 19.245], [6.592, 0.133, 14.522], [1.892, 9.284, 19.22], [3.628, 1.217, 22.509], [7.07, 1.594, 16.955], [0.087, 6.951, 17.336], [8.564, 9.641, 15.889], [1.879, 2.366, 22.936], [5.374, 7.614, 22.931], [0.354, 9.552, 17.079], [5.461, 1.412, 19.086], [7.122, 6.467, 22.498], [1.977, 4.066, 19.299], [7.119, 5.212, 20.913], [5.314, 8.047, 17.341], [8.875, 9.054, 21.405], [0.129, 1.215, 22.509], [7.007, 4.205, 17.246], [3.6, 6.852, 17.181], [8.903, 8.023, 17.404], [7.131, 2.688, 21.115], [8.87, 7.616, 22.93], [5.399, 6.602, 18.929], [0.286, 4.132, 17.402], [1.872, 9.054, 21.406], [3.622, 7.937, 21.119], [1.071, 2.302, 15.968], [1.743, 1.338, 18.749], [1.873, 5.174, 22.879], [8.878, 2.367, 22.936], [8.83, 9.285, 19.071], [0.122, 6.468, 22.502], [6.492, 9.772, 17.167], [4.062, 2.01, 14.605], [8.875, 3.003, 17.334], [10.125, 0.932, 14.372], [9.061, 1.274, 18.636], [3.985, 8.155, 12.33], [8.834, 6.613, 18.998], [0.574, 4.056, 12.14], [4.202, 10.469, 15.265], [6.078, 5.054, 12.821], [1.932, 0.061, 14.792], [7.007, 8.456, 14.008], [1.442, 7.839, 15.278], [5.484, 8.835, 12.232], [7.246, 0.125, 15.997], [7.518, 5.405, 12.691], [7.325, 0.817, 13.306], [7.17, 7.079, 17.121]]}, "structure_after_r2SCAN": {"cell_angstrom": [10.5, 10.5, 28.0], "elements": "O Si O O O Si Si Si Si O O Si O O O O Si O O O O O O Si O Si O O O O O Si O O O O Si O O Si O O Si O Si Si O O O Si Si Si Si O Si Si O Si O O O Si Si O O O O O O O O O O Hf O O O Hf Hf Hf O O O Hf O O O O Hf Hf Hf Hf O Hf Hf O O O O O Hf Hf O O O Hf Hf Hf O O O O O O O Hf O O O O O O O Hf O O Hf Hf Hf O O Hf O O O O Hf O O O O O O Hf O O Y O O Be O Y Y O O Y O O Be Be Be O", "tags": "100111011111110000011000110101110111101010111000010100011101000001110001222211122121211111112122112221212221222211121112211212122111221122112212111111111111111111", "positions_angstrom": [[5.823, 0.464, 10.698], [4.524, 10.298, 5.727], [1.972, 4.996, 6.273], [3.436, 0.129, 9.712], [2.021, 3.898, 10.538], [1.052, 1.423, 14.425], [3.104, 3.962, 6.844], [0.502, 7.026, 14.024], [6.056, 9.324, 10.734], [1.077, 8.353, 10.194], [0.696, 5.6, 13.408], [1.268, 9.057, 11.644], [4.269, 2.58, 9.736], [7.313, 3.312, 10.425], [4.598, 0.019, 7.365], [3.506, 0.895, 5.064], [0.924, 6.164, 6.739], [7.426, 4.479, 6.12], [9.435, 8.549, 8.437], [8.686, 4.372, 12.392], [8.263, 10.362, 12.328], [1.912, 10.171, 6.669], [0.801, 6.593, 8.308], [9.848, 1.529, 6.072], [0.395, 8.298, 12.868], [8.02, 7.087, 10.802], [3.828, 8.836, 5.503], [9.44, 2.124, 11.48], [4.62, 3.964, 6.176], [1.711, 2.484, 13.351], [3.876, 6.685, 12.566], [10.489, 7.604, 9.269], [3.237, 8.404, 8.022], [3.76, 1.494, 12.028], [7.905, 6.893, 12.409], [3.641, 4.104, 12.947], [4.341, 1.205, 10.549], [7.57, 10.186, 7.321], [7.138, 2.221, 12.869], [2.565, 8.672, 6.547], [0.388, 10.441, 11.517], [9.697, 3.078, 6.478], [8.037, 2.985, 11.83], [7.495, 8.584, 10.49], [4.573, 5.29, 12.274], [2.15, 1.126, 5.947], [9.974, 0.565, 7.385], [9.91, 5.659, 6.355], [6.497, 2.114, 6.708], [3.474, 4.024, 9.831], [7.138, 0.727, 6.137], [9.358, 0.462, 11.267], [8.919, 4.444, 6.826], [8.658, 4.427, 8.445], [4.135, 9.626, 8.65], [7.294, 4.499, 9.339], [5.272, 8.801, 9.424], [3.44, 2.553, 13.218], [6.092, 4.233, 8.323], [2.793, 9.099, 12.09], [2.488, 2.455, 6.843], [8.942, 10.105, 8.203], [6.124, 3.7, 6.779], [1.508, 7.546, 6.065], [8.492, 1.073, 5.292], [7.156, 5.944, 10.053], [8.896, 0.246, 9.713], [9.552, 6.814, 10.338], [3.309, 4.565, 8.309], [6.03, 0.002, 5.191], [0.724, 1.404, 5.214], [4.467, 4.992, 10.665], [3.674, 2.545, 20.767], [5.424, 3.662, 21.048], [0.178, 5.072, 20.566], [5.418, 5.032, 22.517], [3.769, 3.993, 16.939], [7.198, 0.186, 18.445], [7.186, 5.375, 18.416], [7.177, 1.078, 22.158], [7.175, 10.322, 20.576], [5.243, 8.269, 15.037], [1.923, 10.282, 22.53], [5.467, 2.731, 17.246], [7.172, 7.796, 20.759], [5.3, 9.173, 18.92], [3.579, 9.329, 16.859], [3.796, 1.446, 16.964], [1.976, 7.849, 17.143], [3.717, 0.063, 18.474], [0.162, 5.396, 18.506], [2.112, 2.835, 17.265], [3.663, 5.072, 20.567], [10.431, 9.502, 14.742], [8.928, 3.66, 21.051], [8.921, 5.035, 22.518], [1.963, 6.456, 18.698], [5.438, 3.92, 18.912], [8.93, 10.283, 22.528], [5.425, 10.283, 22.531], [5.422, 8.913, 21.058], [3.718, 5.385, 18.454], [3.671, 10.321, 20.574], [9.564, 7.485, 14.759], [0.177, 2.545, 20.769], [3.668, 6.324, 22.152], [1.925, 3.663, 21.055], [0.21, -0.01, 18.511], [0.176, 10.323, 20.57], [0.171, 7.797, 20.762], [5.428, 2.225, 22.578], [1.917, 7.476, 22.582], [8.9, 3.97, 18.88], [6.458, 0.066, 14.303], [1.923, 9.164, 18.88], [3.676, 1.076, 22.158], [7.132, 1.479, 16.613], [0.169, 6.865, 17.064], [8.524, 9.58, 15.479], [1.927, 2.225, 22.585], [5.422, 7.473, 22.58], [0.312, 9.434, 16.761], [5.531, 1.286, 18.728], [7.17, 6.326, 22.147], [2.029, 3.931, 18.962], [7.167, 5.071, 20.562], [5.36, 7.939, 17.065], [8.923, 8.913, 21.054], [0.177, 1.074, 22.158], [7.069, 4.072, 16.874], [3.651, 6.76, 16.892], [8.961, 7.898, 17.054], [7.179, 2.546, 20.764], [8.918, 7.475, 22.579], [5.474, 6.461, 18.597], [0.368, 4.093, 17.042], [1.92, 8.913, 21.055], [3.67, 7.796, 20.768], [0.86, 2.036, 15.895], [1.786, 1.228, 18.488], [1.921, 5.033, 22.528], [8.926, 2.226, 22.585], [8.884, 9.175, 18.743], [0.171, 6.327, 22.152], [6.572, 9.643, 16.886], [4.066, 1.973, 14.539], [8.975, 2.885, 16.931], [10.066, 0.901, 14.083], [9.112, 1.181, 18.289], [3.983, 8.125, 12.244], [8.858, 6.498, 18.622], [0.555, 4.011, 12.011], [4.142, 10.298, 14.892], [6.07, 5.112, 12.828], [1.87, 0.02, 14.518], [7.035, 8.394, 13.919], [1.546, 7.789, 15.03], [5.471, 8.773, 12.147], [7.214, 0.073, 15.721], [7.516, 5.4, 12.66], [7.25, 0.765, 13.163], [7.207, 6.978, 16.722]]}, "run_times": ["melt and quench of 2 cells with the learned potential PET-MAD, 64 runs (162 atoms): 2,547 to 5,842 s each on 4 vCPUs (AMD EPYC, Intel Xeon).", "r²SCAN relaxation, 128 runs (162 atoms): 96 to 943 s each on 16 vCPUs (AMD EPYC, Intel Xeon).", "HSE06 single point, 4 runs (162 atoms): 410 to 901 s each on 16 vCPUs (AMD EPYC, Intel Xeon)."]}